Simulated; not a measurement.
{"material": "amorphous La₃₆Si₃₆B₂₈ oxynitride with 27% N", "family": "silicate glasses and oxynitrides", "design": {"base": "Si", "second": "B", "second_percent": 28, "third": "La", "third_percent": 36, "fourth": null, "fourth_percent": 0, "nitrogen": 27}, "nominal_atomic_percent": {"B": 11.29, "La": 14.52, "N": 16.11, "O": 43.57, "Si": 14.52}, "method": "One cell of this glass, which learned potentials quenched from the melt and DFT then relaxed. One cell's values scatter about the glass's. Springs kept the hot anions from pairing. So fast a quench leaves more disorder than a real glass has, and the composition may really crystallise or unmix. VASP then calculated the cells in r²SCAN+rVV10 at one k-point, without spin. A cell counts as relaxed if no force is over 0.15 eV/Å. A learned potential proposes how the ions follow a strain or a field, and directions in which it slides are pinned. That can leave one cell's modulus a fifth too high. The moduli are Voigt's averages, an upper bound. Neighbours are counted within 1.32 times the cation's usual distance to its three nearest anions, and their means are over the cations. The mean bond length averages each kind of bond's median. The formation energy is from the elements' crystals and molecules, whose runs had their own cutoff and k-meshes, with no correction. The electrons' responses are plain r²SCAN's. The spectrum is of independent electrons on a finer mesh, with the empty bands raised by HSE06's shift. Tauc's line is fitted where α is 30,000 to 200,000 per cm, and no gap is given where it ends well below the cells' lowest transitions. The index is at 633 nm, from ε∞ in a finite field, with that spectrum's dispersion.", "check_against_measurements": {"summary": "Against measurements on dense films and bulk glasses of oxides and oxynitrides, this method's mean error, and its root-mean-square error in a change, were: density 1% low and 5% (45 cases); Young's modulus 18% low and 21% (29 cases); index 1% high and 3% (34 cases); dielectric constant κ 3% low and 37% (76 cases); Tauc gap 13% low and 23% (31 cases, and 1 with no value). Over amorphous materials of all sorts, they were 1% high and 2% for 50 bond lengths, and 1% high and 13% for 53 coordination numbers. No formation energy or thermal conductivity was compared.", "properties": {"density": {"bar": "met", "least_change_taken_as_resolved": "12%"}, "Young's modulus": {"bar": "missed, with an error in a change of 21% (23% among films), against a bar of 11% and 64% for predicting no change", "least_change_taken_as_resolved": "26%"}, "refractive index": {"bar": "missed, with an error in a change of 4.1% among films, against a bar of 3.5% and 19% for predicting no change", "least_change_taken_as_resolved": "7%"}, "dielectric constant κ": {"bar": "missed, with an error in a change of 37% (45% among films), against a bar of 15% and 90% for predicting no change", "least_change_taken_as_resolved": "57%"}, "Tauc gap": {"bar": "missed, with an error in a change of 23%, against a bar of 9% and 39% for predicting no change", "least_change_taken_as_resolved": "26%"}, "mean bond length": {"bar": "missed, with an error in a change of 2.7% among films, against a bar of 2% and 22% for predicting no change", "least_change_taken_as_resolved": "4%"}, "mean coordination number": {"bar": "missed, with an error in a change of 13% (15% among films), against a bar of 10% and 69% for predicting no change", "least_change_taken_as_resolved": "17%"}}}, "atoms_in_the_cell": {"B": 11, "La": 15, "N": 16, "O": 43, "Si": 14}, "density_g_per_cm3": 4.4, "youngs_modulus_gpa": 86.496, "mean_coordination": 5.125, "mean_bond_length_angstrom": 2.156, "formation_energy_ev_per_atom": -2.679, "static_dielectric_constant": 14.534, "refractive_index": 1.894, "tauc_gap_ev": 5.037, "bulk_modulus_gpa": 65.303, "shear_modulus_gpa": 33.807, "electronic_dielectric_constant": 3.5, "hse06_gap_between_levels_at_gamma_ev": 5.089, "failures": [], "structure_from_the_learned_potential": {"cubic_cell_side_angstrom": 11.032, "positions_angstrom": {"B": [[5.157, 9.873, 7.197], [4.324, 0.284, 1.681], [0.632, 9.586, 3.178], [2.655, 9.664, 1.83], [7.771, 5.274, 1.517], [6.389, 10.727, 9.282], [3.063, 3.367, 2.048], [0.164, 5.117, 1.966], [2.816, 4.165, 8.668], [2.324, 7.148, 5.84], [10.11, 3.829, 5.641]], "La": [[4.432, 9.125, 4.541], [10.327, 10.913, 5.462], [0.899, 1.296, 1.918], [3.781, 1.085, 9.986], [5.797, 8.209, 0.924], [5.628, 2.479, 7.031], [6.908, 5.119, 4.385], [10.385, 6.937, 5.233], [9.526, 3.679, 10.962], [2.576, 6.767, 2.315], [7.526, 0.578, 1.933], [4.796, 4.592, 0.08], [0.702, 9.04, 8.365], [8.231, 5.318, 8.066], [10.006, 7.997, 1.417]], "N": [[3.989, 6.874, 0.286], [2.941, 10.991, 1.389], [7.769, 9.221, 5.11], [6.249, 1.092, 9.034], [9.237, 4.12, 4.587], [2.43, 5.201, 9.606], [2.973, 7.23, 4.699], [7.971, 3.993, 2.205], [9.483, 8.581, 10.065], [1.344, 9.062, 2.053], [5.687, 8.365, 6.813], [1.395, 7.437, 10.112], [5.33, 9.841, 8.735], [7.463, 10.1, 10.082], [10.301, 4.672, 6.818], [6.704, 7.37, 9.387]], "O": [[10.523, 5.283, 9.487], [1.935, 3.767, 7.649], [8.197, 1.713, 10.951], [9.656, 10.583, 0.895], [7.825, 9.092, 2.236], [8.149, 8.979, 7.754], [0.108, 1.982, 10.87], [7.307, 3.65, 9.505], [6.327, 10.923, 3.87], [3.72, 9.895, 6.771], [3.756, 8.872, 2.281], [10.565, 8.915, 3.686], [10.511, 8.841, 6.507], [2.83, 2.809, 0.84], [4.05, 3.584, 8.83], [7.99, 6.805, 6.244], [10.9, 2.355, 8.378], [8.149, 0.897, 5.67], [9.481, 1.776, 2.924], [1.358, 10.975, 6.636], [4.991, 2.867, 4.727], [2.666, 2.653, 3.239], [0.728, 5.293, 0.706], [3.912, 7.439, 8.683], [3.392, 0.709, 4.953], [8.836, 5.851, 0.839], [0.227, 6.112, 2.859], [6.509, 5.82, 1.448], [6.053, 7.691, 3.577], [1.541, 7.102, 6.845], [5.888, 10.865, 6.43], [10.051, 0.083, 9.273], [5.646, 2.414, 0.156], [8.551, 6.996, 3.615], [0.874, 10.843, 3.708], [3.647, 4.582, 2.205], [0.02, 2.73, 5.778], [10.728, 3.833, 2.215], [1.575, 0.333, 9.408], [3.561, 1.331, 7.543], [5.347, 10.745, 0.974], [6.812, 4.377, 6.548], [4.674, 1.25, 2.621]], "Si": [[7.939, 8.567, 9.335], [3.978, 1.901, 3.96], [7.393, 8.294, 6.499], [6.874, 2.19, 10.151], [9.293, 3.385, 3.089], [3.025, 6.871, 9.953], [9.194, 10.281, 10.416], [0.389, 3.448, 7.276], [2.907, 0.304, 6.517], [0.225, 1.192, 9.474], [5.402, 8.08, 8.516], [7.579, 8.291, 3.631], [0.871, 5.81, 10.112], [7.084, 10.831, 5.272]]}}, "structure_relaxed_by_dft": {"cubic_cell_side_angstrom": 10.98, "positions_angstrom": {"B": [[5.096, 9.822, 7.184], [4.264, 0.239, 1.664], [0.634, 9.514, 3.194], [2.625, 9.585, 1.809], [7.747, 5.215, 1.525], [6.353, 10.686, 9.25], [3.027, 3.298, 1.965], [0.181, 5.036, 1.98], [2.84, 4.169, 8.6], [2.333, 7.117, 5.853], [10.057, 3.827, 5.593]], "La": [[4.414, 9.136, 4.53], [10.259, 10.884, 5.453], [0.81, 1.189, 1.869], [3.756, 1.088, 9.96], [5.787, 8.2, 0.909], [5.59, 2.465, 6.967], [6.861, 5.107, 4.332], [10.354, 6.902, 5.197], [9.512, 3.682, 10.893], [2.605, 6.695, 2.343], [7.403, 0.684, 1.888], [4.846, 4.57, 0.061], [0.707, 8.994, 8.344], [8.184, 5.312, 8.003], [9.99, 7.957, 1.411]], "N": [[4.004, 6.82, 0.294], [2.892, 10.899, 1.344], [7.72, 9.221, 5.083], [6.213, 1.102, 8.983], [9.165, 4.106, 4.556], [2.407, 5.172, 9.548], [2.949, 7.241, 4.695], [7.933, 3.911, 2.167], [9.456, 8.565, 10.024], [1.33, 8.972, 2.07], [5.642, 8.327, 6.783], [1.388, 7.399, 10.138], [5.285, 9.8, 8.721], [7.424, 10.062, 10.06], [10.279, 4.67, 6.76], [6.68, 7.336, 9.356]], "O": [[10.452, 5.297, 9.418], [1.981, 3.759, 7.565], [8.234, 1.69, 10.819], [9.694, 10.578, 0.885], [7.785, 9.1, 2.207], [8.102, 8.947, 7.718], [0.133, 1.997, 10.784], [7.257, 3.68, 9.483], [6.346, 0.01, 3.862], [3.644, 9.842, 6.763], [3.749, 8.818, 2.277], [10.492, 8.871, 3.69], [10.471, 8.795, 6.496], [2.844, 2.735, 0.752], [4.093, 3.618, 8.765], [7.938, 6.785, 6.183], [10.89, 2.357, 8.303], [8.1, 0.939, 5.772], [9.406, 1.7, 2.979], [1.296, 10.976, 6.654], [4.911, 2.874, 4.676], [2.598, 2.595, 3.158], [0.7, 5.213, 0.699], [3.882, 7.398, 8.653], [3.338, 0.709, 4.951], [8.817, 5.817, 0.871], [0.276, 6.032, 2.876], [6.488, 5.778, 1.485], [6.026, 7.68, 3.57], [1.546, 7.04, 6.857], [5.808, 10.817, 6.389], [10.002, 0.092, 9.185], [5.714, 2.375, 0.233], [8.531, 6.992, 3.568], [0.901, 10.768, 3.725], [3.614, 4.514, 2.144], [0.053, 2.728, 5.705], [10.684, 3.75, 2.221], [1.573, 0.295, 9.386], [3.523, 1.337, 7.54], [5.295, 10.675, 0.942], [6.779, 4.355, 6.505], [4.61, 1.182, 2.625]], "Si": [[7.914, 8.541, 9.303], [3.9, 1.886, 3.928], [7.346, 8.271, 6.456], [6.875, 2.188, 10.084], [9.238, 3.319, 3.084], [3.008, 6.829, 9.932], [9.157, 10.273, 10.375], [0.43, 3.448, 7.198], [2.853, 0.315, 6.517], [0.236, 1.188, 9.395], [5.374, 8.039, 8.487], [7.555, 8.29, 3.603], [0.86, 5.779, 10.068], [7.055, 10.833, 5.28]]}}, "run_times": ["melt and quench on the learned potential PET-MAD-S 1.6 (with VASP's single points, to correct its pressure), 6 runs (99 to 104 atoms): 6,737 to 10,168 s each on 4 vCPUs (AMD EPYC).", "r²SCAN+rVV10 relaxation in VASP, 6 runs (99 to 104 atoms): 853 to 2,289 s each on 16 vCPUs (AMD EPYC, Intel Xeon).", "r²SCAN response to a field in VASP, 4 runs (99 to 104 atoms): 2,055 to 4,153 s each on 16 vCPUs (AMD EPYC).", "r²SCAN+rVV10 force constants in VASP, 4 runs (99 to 104 atoms): 602 to 1,237 s each on 16 vCPUs (AMD EPYC, Intel Xeon).", "r²SCAN+rVV10 elastic constants in VASP, 6 runs (99 to 104 atoms): 1,343 to 2,002 s each on 16 vCPUs (AMD EPYC, Intel Xeon).", "HSE06 levels in VASP, 4 runs (99 to 104 atoms): 208 to 329 s each on 16 vCPUs (AMD EPYC, Intel Xeon).", "r²SCAN optical spectrum in VASP, 4 runs (99 to 104 atoms): 858 to 1,428 s each on 16 vCPUs (AMD EPYC).", "r²SCAN response to a field in VASP (again, by damped steps, as the Born charges had missed their sum rule) (104 atoms): 3,001 s on 16 vCPUs (AMD EPYC)."]}